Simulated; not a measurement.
{"formula": "K2PtO2", "space_group": "Cmc2_1", "property": "relaxed structure and formation energy", "method": {"name": "r²SCAN", "program": "dft", "known_error": "On oxides and halides in our tests, it missed measured formation enthalpies by 0.07 eV per atom and volumes by 1% on average. Its competing phases and elements may have used any of our builds. Put on one zero, their energies agreed within 0.13 meV per atom in nine of ten, but about one magnetic run in fifty ended in another state."}, "notes": ["A learned potential took the relaxation's first steps, and DFT finished it. No distortion of lower symmetry was looked for, except any that an order of spins or orbitals brings, so the crystal may be unstable against one.", "The values with spin–orbit coupling rest on a further run, with no atom moved. All the others leave it out.", "The hull is built from a list of measured and predicted phases of these elements, in the same method. Most of those were relaxed by a learned potential and then loosely by DFT, which in a few left the potential's cell as it was.", "In our tests the cohesive energies of 22 transition metals missed by 0.4 eV per atom on average, and a compound carries its elements' errors in proportion.", "A label such as K1 counts that element's sites, in the structure's order.", "The formation energy is relative to bcc K, fcc Pt and O₂ molecules.", "In our tests on compounds of Rh, Ir, Pd, Pt or Au with oxygen or a halogen, the gap in r²SCAN was typically 30 to 50% narrower than HSE06's, which may itself be too wide."], "values": {"formation_energy_eV_per_atom": -1.208, "energy_above_hull_meV_per_atom": 0, "cohesive_energy_eV_per_atom": 3.82, "band_gap_eV": 2.18, "gap_is_direct": false, "least_direct_gap_eV": 2.23, "density_g_per_cm3": 6.05, "volume_Å3_per_atom": 16.75, "magnetic_order": "none", "formation_energy_with_spin_orbit_eV_per_atom": -1.204, "band_gap_with_spin_orbit_eV": 2.17, "least_direct_gap_with_spin_orbit_eV": 2.23, "dimensions_of_bonding": 3, "is_polar": true, "nearest_neighbours_Å": {"Pt–O": 2.06, "K–O": 2.63}, "neighbours": {"K1": "4 O (1 at 2.63, 2 at 2.65 and 1 at 2.71 Å) [KO₄, with angles of 74, 102, 119 and 128°; 1 more O at 3.56 Å]", "K2": "5 O (2 at 2.63, 1 at 2.86 and 2 at 2.92 Å) [distorted KO₅ square pyramid]", "Pt": "4 O (2 at 2.06 and 2 at 2.07 Å) [PtO₄ square, angles 79 to 102°]", "O1": "2 Pt at 2.06 Å (102° apart) and 4 K (3 at 2.63 and 1 at 2.71 Å)", "O2": "2 Pt at 2.07 Å (101° apart) and 5 K (2 at 2.65, 1 at 2.86 and 2 at 2.92 Å)"}, "shortest_distances_of_other_pairs_Å": {"K–K": 3.18, "Pt–Pt": 3.19, "K–Pt": 3.21}, "lowest_mixture_of_other_formulas": [{"formula": "K3PtO3", "space_group": "P2_1/c", "share_of_atoms": 0.7, "formation_energy_eV_per_atom": -1.25, "structure_is_by_analogy": true}, {"formula": "K3Pt2O4", "space_group": "Cmcm", "share_of_atoms": 0.225, "formation_energy_eV_per_atom": -1.209, "structure_is_from": "the Materials Project"}, {"formula": "KPt2", "space_group": "P-1", "share_of_atoms": 0.075, "formation_energy_eV_per_atom": -0.321, "structure_is_from": "our own calculations"}], "energy_above_that_mixture_meV_per_atom": -36}, "structure": {"cell": {"a": 3.191, "b": 11.028, "c": 9.519}, "sites": [["K", "4a", 0, 0.1063, 0], ["K", "4a", 0, 0.3501, 0.1777], ["Pt", "4a", 0, 0.3804, 0.8425], ["O", "4a", 0, 0.0255, 0.2599], ["O", "4a", 0, 0.2108, 0.4313]], "relaxed_in": "r²SCAN", "before_relaxation": {"source": "a calculated one from the Open Quantum Materials Database", "space_group": "Cmc2_1", "cell": {"a": 3.222, "b": 10.707, "c": 9.754}, "sites": [["K", "4a", 0, 0.1015, 0], ["K", "4a", 0, 0.3496, 0.1817], ["Pt", "4a", 0, 0.3779, 0.8478], ["O", "4a", 0, 0.0318, 0.258], ["O", "4a", 0, 0.2092, 0.4435]]}}, "notes_on_the_results": {"notes": ["Through its 4 O, Pt shares edges with 2 Pt. That count leaves out K.", "Another structure of this formula, one built by analogy with a form of K₂PdO₂, in space group Immm, lies 3 meV per atom below the crystal, which counts as a tie, and its volume is about 2% smaller.", "No moments survive from a start with parallel spins.", "The band gap is indirect, from the zone-boundary point k = (0.5, 0.5, 0) to a point near k = (0.3, 0, 0). The least direct gap lies at a point near k = (0.49, 0.03, 0.02). Here k is in the reciprocal axes of the conventional cell."]}, "run_times": {"relaxation_and_ground_state": ["The learned potential PET-MAD, first guess at the structure, which DFT may not use (10 atoms): 10 s on 4 vCPUs (AMD EPYC).", "r²SCAN single point, 3 runs (10 atoms): from 10 s (48 k-points) to 29 s (80 k-points, spin-polarised) on 4 vCPUs (Intel Xeon), summing to 63 s.", "r²SCAN relaxation (10 atoms, 80 k-points, 5 steps): 26 s on 4 vCPUs (Intel Xeon).", "r²SCAN single point with band energies, 3 runs (10 atoms, 80 k-points): from 23 s (bands at 44 k-points) to 35 s (bands at 85 k-points) on 4 vCPUs (Intel Xeon), summing to 84 s.", "r²SCAN+SOC single point with band energies (10 atoms, 48 k-points, bands at 13 k-points): 12 s on 16 vCPUs (Intel Xeon).", "Together these used 15 vCPU-minutes."]}}